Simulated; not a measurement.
{"series": "The Ca vacancy on Al2Ca (C15)", "what_changes": "the face", "about": "These values are gathered from the members' own records, and the series may have further members that aren't given here. A pair of members is compared in the methods that have both. The methods disagree on it if two put it in opposite orders, each by more than any stated margin, and it's otherwise too close to tell if one is within that margin. Signs are counted likewise. A percentage is null where the mean size is within the margin. Agreement between methods doesn't show that they're right.", "quantities": [{"quantity": "its migration barrier in the easiest direction, in eV", "methods_and_checks": ["Plane-wave DFT, on the structures of each member's meta-GGA, which began from a learned potential's search. PBEsol and RPBE are single points. A migration barrier is the highest saddle of the lowest route found on which the defect advances without end, over the lowest form that has the same atoms, which needn't lie on that route. The faces are bare and relaxed, and are ideal cuts unless a note says otherwise. A plane's energy here is the mean of an ideal cut's two sides, so a single face of another plane can be lower. This method missed its lab check. The main method differed from 11 measured barriers of a metal's own adatom, on faces of Al, Cu, Ir, Rh and W, by 22% on average (9 too high), and gave no value for 1 more. Our limit for passing is 20%. Vacancies, formation energies and compounds' faces are unchecked."], "members": [{"member": "(100)", "note": "Its cell has 64 sites. In r²SCAN the Ca vacancy on (100) forms for under 0.15 eV, so in equilibrium this face wouldn't stay as it was cut.", "r²SCAN": 1.49, "PBEsol": 1.5, "RPBE": 1.29}, {"member": "(111)", "note": "Its cell has 60 sites. Its face's top atoms have shifted, to a form that DFT puts under the ideal cut. In r²SCAN the Ca vacancy on (111) forms for under 0.15 eV, so in equilibrium this face wouldn't stay in this form.", "r²SCAN": 0.5, "PBEsol": 0.52, "RPBE": 0.44}, {"member": "(311)", "note": "Its cell has 87 sites. In r²SCAN the Ca vacancy on (311) rests at 0 K as Al vacancy and Al on Ca's site, which is 0.06 eV lower, and its barrier counts from there. From the route's own lowest form its barrier is 1.09 eV in r²SCAN. In r²SCAN the Al adatom on (311) forms for under 0.15 eV, so in equilibrium this face wouldn't stay as it was cut.", "r²SCAN": 1.15, "PBEsol": 1.21, "RPBE": 1.04}], "agreement": {"margin": 0.05, "all methods": {"on_each_member's_sign": {"agree": 3, "disagree": 0}, "on_each_pair's_order": {"agree": 3, "disagree": 0}}, "PBEsol against r²SCAN": {"on_each_member's_sign": {"agree": 3, "disagree": 0}, "on_each_pair's_order": {"agree": 3, "disagree": 0}, "mean_difference": 0.03, "mean_absolute_difference_as_percent_of_the_mean_size": 2.9, "mean_absolute_difference_in_changes_between_members_as_percent_of_their_mean_size": 5.1}, "RPBE against r²SCAN": {"on_each_member's_sign": {"agree": 3, "disagree": 0}, "on_each_pair's_order": {"agree": 3, "disagree": 0}, "mean_difference": -0.123, "mean_absolute_difference_as_percent_of_the_mean_size": 11.8, "mean_absolute_difference_in_changes_between_members_as_percent_of_their_mean_size": 14.1}}}, {"quantity": "its activation energy in the easiest direction, with its effective formation from the bulk at the exact composition, in eV", "methods_and_checks": ["Plane-wave DFT, on the structures of each member's meta-GGA, which began from a learned potential's search. PBEsol and RPBE are single points. A migration barrier is the highest saddle of the lowest route found on which the defect advances without end, over the lowest form that has the same atoms, which needn't lie on that route. The faces are bare and relaxed, and are ideal cuts unless a note says otherwise. A plane's energy here is the mean of an ideal cut's two sides, so a single face of another plane can be lower. This method missed its lab check. The main method differed from 11 measured barriers of a metal's own adatom, on faces of Al, Cu, Ir, Rh and W, by 22% on average (9 too high), and gave no value for 1 more. Our limit for passing is 20%. Vacancies, formation energies and compounds' faces are unchecked."], "members": [{"member": "(100)", "note": "Its cell has 64 sites. In r²SCAN the Ca vacancy on (100) forms for under 0.15 eV, so in equilibrium this face wouldn't stay as it was cut.", "PBEsol": 1.79}, {"member": "(111)", "note": "Its cell has 60 sites. Its face's top atoms have shifted, to a form that DFT puts under the ideal cut. In r²SCAN the Ca vacancy on (111) forms for under 0.15 eV, so in equilibrium this face wouldn't stay in this form.", "PBEsol": 0.81}, {"member": "(311)", "note": "Its cell has 87 sites. In r²SCAN the Ca vacancy on (311) rests at 0 K as Al vacancy and Al on Ca's site, which is 0.06 eV lower, and its barrier counts from there. From the route's own lowest form its barrier is 1.09 eV in r²SCAN. In r²SCAN the Al adatom on (311) forms for under 0.15 eV, so in equilibrium this face wouldn't stay as it was cut.", "r²SCAN": 2.01, "PBEsol": 2.18, "RPBE": 1.84}]}]}